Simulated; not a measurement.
{"formula": "Ag2HgCl2F2", "space_group": "C2/m", "property": "Bader charges", "method": {"name": "r²SCAN, with Bader's analysis of the density", "program": "our DFT code", "known_error": "In our tests on over 100 crystals, our DFT code's and VASP's mean charges of an element differed by 0.01 e in the median, and by about 0.3 e at most, in perchlorates, where our DFT code's match a calculation with all the electrons."}, "notes": ["A Bader charge is not an oxidation state: in a salt it's usually smaller, and in an alloy it also counts how the atoms share the space.", "Our own script averages the atoms' charges, and gives any maximum of the density on a bond between two like atoms of a non-metal or metalloid to those atoms.", "The values leave out spin–orbit coupling.", "The remaining notes are on the crystal's structure and ground state.", "r²SCAN puts Cu's and Ag's filled d levels too high, so such a compound's gap is typically 1 to 2 eV too narrow, and can close."], "structure": {"cell": {"a": 12.819, "b": 3.854, "c": 6.232, "beta": 114.61}, "sites": [["Ag", "4i", 0.2215, 0, 0.725], ["Hg", "2a", 0, 0, 0], ["Cl", "4i", 0.4024, 0, 0.1765], ["F", "4i", 0.1655, 0, 0.3119]], "relaxed_in": "r²SCAN", "starting_structure": "a calculated one from the Alexandria database"}, "values": {"mean_charges_e": {"Ag": 0.73, "Hg": 1.09, "Cl": -0.56, "F": -0.71}, "mean_basin_volumes_Å3": {"Ag": 19.8, "Hg": 19.5, "Cl": 26.2, "F": 14.2}}, "ground_state": {"method": "r²SCAN", "program": "our DFT code", "energy_above_hull_meV_per_atom": 50, "magnetic_order": "none"}, "run_times": {"this_property": ["Our DFT code, r²SCAN single point with Bader charges (7 atoms, 288 k-points): 16 s on 4 vCPUs (Intel Xeon)."]}}